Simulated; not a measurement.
{"formula": "La8NSe4S3", "space_group": "R-3m", "property": "relaxed structure and formation energy", "method": {"name": "r²SCAN+rVV10", "program": "dft"}, "notes": ["A learned potential took the relaxation's first steps, and DFT finished it. No distortion of lower symmetry was looked for, except any that an order of spins or orbitals brings, so the crystal may be unstable against one.", "The hull is built from a list of measured and predicted phases of these elements, in the same method. Most of those were relaxed by a learned potential and then loosely by DFT, which in a few left the potential's cell as it was.", "The states at the Fermi level are averaged over about 0.1 eV.", "A label such as La1 counts that element's sites, in the structure's order.", "Our list of phases has no other structure of this formula, so none was compared."], "values": {"formation_energy_eV_per_atom": -2.244, "energy_above_hull_meV_per_atom": 22, "cohesive_energy_eV_per_atom": 5.91, "band_gap_eV": 0.0, "states_at_fermi_level_per_eV_per_atom": 0.45, "unenhanced_sommerfeld_coefficient_mJ_per_K2_per_mol_of_atoms": 1.06, "density_g_per_cm3": 6.18, "volume_Å3_per_atom": 25.82, "magnetic_order": "none", "dimensions_of_bonding": 3, "is_polar": false, "nearest_neighbours_Å": {"La–N": 2.69, "La–S": 2.89, "La–Se": 3.02}, "neighbours": {"La1": "3 S at 2.89 Å and 3 Se at 3.02 Å [LaS₃Se₃ octahedron]", "La2": "1 N at 2.69 Å, 2 S at 2.91 Å, 3 Se (2 at 3.02 and 1 at 3.22 Å) and 4 La (2 at 3.75 and 2 at 3.86 Å) [LaNS₂Se₃ octahedron, angles 83 to 96°]", "N": "6 La at 2.69 Å", "Se1": "6 La at 3.22 Å", "Se2": "6 La at 3.02 Å", "S": "6 La (2 at 2.89 and 4 at 2.91 Å)"}, "lowest_mixture_of_other_formulas": [{"formula": "La2SeS", "space_group": "R-3m", "share_of_atoms": 0.625, "formation_energy_eV_per_atom": -2.372, "structure_is_from": "Alexandria"}, {"formula": "LaSe", "space_group": "Fm-3m", "share_of_atoms": 0.188, "formation_energy_eV_per_atom": -2.274, "structure_is_from": "the Materials Project"}, {"formula": "La3N2S", "space_group": "P-3m1", "share_of_atoms": 0.188, "formation_energy_eV_per_atom": -1.907, "structure_is_from": "OQMD"}], "energy_above_that_mixture_meV_per_atom": 22}, "structure": {"cell": {"a": 8.313, "c": 20.709}, "sites": [["La", "6c", 0, 0, 0.2553], ["La", "18h", 0.1546, 0.8454, 0.0729], ["N", "3a", 0, 0, 0], ["Se", "3b", 0, 0, 0.5], ["Se", "9d", 0.5, 0, 0.5], ["S", "9e", 0.5, 0, 0]], "relaxed_in": "r²SCAN+rVV10", "before_relaxation": {"source": "a calculated one from the Alexandria database", "space_group": "R-3m", "cell": {"a": 8.339, "c": 20.793}, "sites": [["La", "6c", 0, 0, 0.2556], ["La", "18h", 0.1547, 0.8453, 0.0727], ["N", "3a", 0, 0, 0], ["Se", "3b", 0, 0, 0.5], ["Se", "9d", 0.5, 0, 0.5], ["S", "9e", 0.5, 0, 0]]}}, "notes_on_the_results": {"notes": ["Through its 3 Se and 3 S, La1 shares edges with 12 La, and corners with 6 La (La–S/Se–La 180°). Through its 1 N, 3 Se and 2 S, La2 shares edges with 12 La, and corners with 6 La (La–N/S/Se–La 180°).", "The formation energy is relative to double hcp La, N₂ molecules, trigonal Se and orthorhombic S₈.", "No lower state came from starting with parallel spins."], "on_the_method": {"known_error": "On compounds with a large volume per atom in our tests, it missed measured formation enthalpies by 0.06 eV per atom and volumes by 1.7% on average. Its competing phases and elements may have used any of our builds. Put on one zero, their energies agreed within 0.13 meV per atom in nine of ten, but about one magnetic run in fifty ended in another state."}}, "run_times": {"relaxation_and_ground_state": ["The learned potential PET-MAD, first guess at the structure, which DFT may not use (16 atoms): 18 s on 4 vCPUs (AMD EPYC).", "r²SCAN+rVV10 single point, 2 runs (16 atoms): 16 s (108 k-points, light settings) and 21 s (3×3×3 k-mesh, spin-polarised) on 4 vCPUs (AMD EPYC).", "r²SCAN+rVV10 single point, 3 runs (16 atoms): from 10 s (108 k-points, spin-polarised, light settings) to 22 s (8×8×8 k-mesh) on 16 vCPUs (AMD EPYC), summing to 46 s.", "r²SCAN+rVV10 relaxation (16 atoms, 98 k-points, 5 steps): 14 s on 16 vCPUs (AMD EPYC).", "r²SCAN+rVV10 single point with band energies (16 atoms, 5×5×5 k-mesh, bands at 65 k-points): 20 s on 16 vCPUs (AMD EPYC).", "Together these used 25 vCPU-minutes."]}}